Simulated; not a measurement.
{"formula": "Sr2TaVO6", "space_group": "I4/m", "property": "Bader charges", "method": {"name": "r²SCAN+U (U = 1 eV on V), with Bader's analysis of the density", "program": "our DFT code", "known_error": "In our tests on over 100 crystals, our DFT code's and VASP's mean charges of an element differed by 0.01 e in the median, and by about 0.3 e at most, in perchlorates, where our DFT code's match a calculation with all the electrons."}, "notes": ["A Bader charge is not an oxidation state: in a salt it's usually smaller, and in an alloy it also counts how the atoms share the space.", "Our own script averages the atoms' charges, and gives any maximum of the density on a bond between two like atoms of a non-metal or metalloid to those atoms.", "The values leave out spin–orbit coupling.", "The remaining notes are on the crystal's structure and ground state.", "In our tests on oxides, the gap in r²SCAN with a U missed measured ones by 0.5 eV on average, and was about as often too wide as too narrow.", "r²SCAN+U can choose the wrong magnetic order, or give one to a crystal that really has none.", "With a U, an order of the d orbitals can distort a crystal far more than it really does."], "caution": "The crystal's structure or ground state is in some doubt; see the notes after the results.", "structure": {"cell": {"a": 5.548, "c": 8.092}, "sites": [["Sr", "4d", 0, 0.5, 0.25], ["Ta", "2a", 0, 0, 0], ["V", "2b", 0, 0, 0.5], ["O", "4e", 0, 0, 0.2447], ["O", "8h", 0.2141, 0.286, 0]], "relaxed_in": "r²SCAN+U (U = 1 eV on V)", "starting_structure": "a calculated one from the Open Quantum Materials Database"}, "values": {"mean_charges_e": {"Sr": 1.63, "Ta": 2.96, "V": 1.99, "O": -1.37}, "mean_basin_volumes_Å3": {"Sr": 15.7, "Ta": 8.8, "V": 7.7, "O": 12.8}}, "ground_state": {"method": "r²SCAN+U", "program": "our DFT code", "energy_above_hull_meV_per_atom": 0, "magnetic_order": "antiferromagnetic"}, "notes_on_the_results": {"notes": ["The remaining notes are on the crystal's structure and ground state.", "The crystal's relaxation began in space group C2/m with 10 atoms in the primitive cell, and ended within 0.03 Å of the higher symmetry of space group I4/m.", "Against the structure on which the magnetic orders were first compared, the lowest one's relaxation strains the crystal by up to 1.8% and shifts atoms by up to 0.21 Å."]}, "run_times": {"this_property": ["Our DFT code, r²SCAN+U single point with Bader charges (20 atoms, 192 k-points, spin-polarised): 68 s on 16 vCPUs (AMD EPYC)."]}}